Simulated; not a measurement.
{"formula": "Ba2CuSi2O7", "space_group": "P-42_1m", "property": "core-level shift in X-ray photoemission", "of": {"line": "O 1s", "reference": "IrO₂, in space group 136"}, "method": {"name": "r²SCAN without spin–orbit coupling, with a core electron taken out of one atom in a supercell of 48 atoms, and the valence electrons relaxed (ΔSCF). Our own script subtracts the reference crystal's result", "program": "VASP 6.6.1, with our DFT code and pydefect 0.10.1 for a charged supercell's images", "known_error": "Our only tests on magnets were ten lines of Fe, Co, Ni, NiO, Co₃Sn₂S₂, CuBi₂O₄ and VN (to which r²SCAN gives moments), of which divalent Cu's lay 1.5 eV below the measured one, and the others from 0.7 below to 0.4 above, while in ionic oxides without moments most lines were about 1 eV too high."}, "notes": ["The spins were started in the crystal's antiferromagnetic order. The reference, IrO₂, is calculated with no moments allowed, so any shift includes what the moments themselves do.", "The hole leaves the supercell charged. The screening part includes a correction of +0.69 eV for its periodic images, with the electrons' permittivity of 3.1 to 3.5 that our DFT code gives in PBEsol+U.", "Counted from the valence band's top, as the known error's measurements of such crystals are too, a shift tells as much of that top as of the atom's charge. Counted from the Fermi level, as most spectra are, the line would lie higher by up to that top's real distance from the conduction band. The top is r²SCAN's, whose error differs between kinds of state, so a small shift between two crystals with unlike tops may be the functional's.", "The sites of O are numbered as the structure lists them, and a value without a site is the mean over its atoms.", "A positive shift is a higher binding energy than the reference's. The initial-state part is from the level's depth in the ground state, and the screening part is positive where the hole is screened less well than in the reference. Satellites, vibrations and surfaces are left out.", "The level's depth is from the crystal's own cell, and the screening part from two runs of the supercell with the same settings, with the hole and without. There the hole's atom is a species of its own, and the others may have softer PAW files.", "The reference was calculated at its measured structure.", "The remaining notes are on the crystal's structure and ground state.", "r²SCAN can choose the wrong magnetic order, or give one to a crystal that really has none."], "caution": "The crystal's structure or ground state is in some doubt; see the notes after the results.", "values": {"binding_energy_from_the_valence_band_top_eV": 529.15, "binding_energy_shift_eV": -0.85, "initial_state_part_eV": -3.09, "screening_part_eV": 2.24, "binding_energy_from_the_valence_band_top_by_site_eV": {"O1": 530.36, "O2": 528.8, "O3": 529.02}, "binding_energy_shift_by_site_eV": {"O1": 0.36, "O2": -1.2, "O3": -0.98}, "initial_state_part_by_site_eV": {"O1": -2.27, "O2": -3.53, "O3": -3.08}, "screening_part_by_site_eV": {"O1": 2.63, "O2": 2.33, "O3": 2.09}, "counted_from": "the valence band's top", "reference_counted_from": "the Fermi level"}, "structure": {"cell": {"a": 8.331, "c": 5.28}, "sites": [["Ba", "4e", 0.1671, 0.6671, 0.4918], ["Cu", "2a", 0, 0, 0], ["Si", "4e", 0.3658, 0.8658, 0.0235], ["O", "2c", 0, 0.5, 0.8716], ["O", "4e", 0.3662, 0.8662, 0.72], ["O", "8f", 0.0788, 0.1974, 0.846]], "relaxed_in": "r²SCAN", "starting_structure": "a measured one from the Crystallography Open Database"}, "ground_state": {"method": "r²SCAN", "program": "our DFT code", "energy_above_hull_meV_per_atom": 25, "magnetic_order": "antiferromagnetic"}, "notes_on_the_results": {"notes": ["The remaining notes are on the crystal's structure and ground state.", "Without a U, the gap in r²SCAN of a compound with moments on an open d shell can be several times too narrow."]}, "run_times": {"this_property": ["Our DFT code, PBEsol+U DFPT permittivity and Born charges with their ground state (24 atoms, 54 k-points, further k-points of its own for the field's response, spin-polarised): 58 s on 16 vCPUs (AMD EPYC).", "pydefect, image-charge correction: 1 s on 4 vCPUs (Intel Xeon).", "Its runs, timed or not, include those on its reference."]}}